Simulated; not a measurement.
{"formula": "Co3MnTe4", "space_group": "P-43m", "property": "band gap", "method": {"name": "HSE06, without phonons or spin–orbit coupling", "program": "dft", "known_error": "In our tests on 44 magnetic insulators of 3d metals, HSE06 missed the measured gap, mostly an edge of absorption, by 0.7 eV on average, and was usually too wide."}, "notes": ["Whether the gap is direct is judged in the zone of the magnetic cell, which is twice as large as the crystal's primitive cell and folds its bands.", "Spin–orbit coupling, which is left out, may narrow this gap.", "In our tests on 257 tellurides, it took 0.2 eV off the gap in the median, and up to 0.6.", "HSE06 can open a false gap in a magnetic chalcogenide, pnictide or intermetallic compound of V, Cr, Fe, Co or Ni that is really a metal, or make a real gap far too wide: in one of our tests three times the measured one.", "HSE06 with spin–orbit coupling isn't set up here for magnets.", "The remaining notes are on the crystal's structure and ground state.", "r²SCAN can give a metal moments that are too large, or that the real one lacks, and can choose the wrong order.", "r²SCAN puts the magnetic metals Cr, Fe and Co too low in energy beside many of their compounds, so this crystal's energy above the hull may be too high."], "caution": "The crystal's structure or ground state is in some doubt; see the notes after the results.", "values": {"band_gap_eV": 1.21, "gap_type": "indirect", "least_direct_gap_eV": 1.61, "band_gap_with_spin_orbit_eV": null}, "structure": {"cell": {"a": 5.941}, "sites": [["Co", "3c", 0, 0.5, 0.5], ["Mn", "1b", 0.5, 0.5, 0.5], ["Te", "4e", 0.2405, 0.2405, 0.2405]], "relaxed_in": "r²SCAN", "starting_structure": "a guess, made by putting other elements into a known structure and scaling its cell"}, "ground_state": {"method": "r²SCAN", "program": "dft", "energy_above_hull_meV_per_atom": 120, "band_gap_eV": 0.0, "band_gap_with_spin_orbit_eV": 0.0, "magnetic_order": "antiferromagnetic"}, "notes_on_the_results": {"notes": ["The structure was relaxed as a metal's, since r²SCAN leaves it no gap.", "The remaining notes are on the crystal's structure and ground state.", "Started from a learned potential's guess instead, DFT relaxes the crystal into another form, with space group Cm and 25.76 Å³ per atom, which is 6 meV per atom lower, and which the energy above the hull doesn't count.", "In its magnetic order, a distortion strains the crystal by up to 2.2% and shifts atoms by up to 0.08 Å, which is averaged out in the structure that is given.", "The ground state's bands, in r²SCAN, touch or overlap only slightly, and that functional can close a real gap."]}, "run_times": {"this_property": ["HSE06 single point with band energies (16 atoms, 75 k-points, bands at 7 k-points, spin-polarised): 2.9 min on 32 vCPUs (AMD EPYC)."]}}